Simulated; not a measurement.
{"step": "Ru(cyclo[CCHCHCHCHCH])(chd)* → Ru(chd)* + cyclo[CCHCHCHCHCH]*", "abbreviations": {"chd": "1,3-cyclohexadiene, C6H8"}, "face": "Ru(10-15)", "about": "Part of a network of reactions for the thermal atomic layer deposition of Ru on itself. The slab was cut from the crystal at rev-vdW-DF2's lattice (a = 2.711, c = 4.276 Å), and is 7.2 Å thick, with its lowest 50% of atoms held. It has narrow (0001) terraces, between steps of both close-packed sorts. In rev-vdW-DF2's tests of this slab with Cl, CO and an adatom, a finer k-mesh than the energies' moved an energy of adsorption by up to 0.01 eV (0.6%), a wider cell (where the site was the same) by 0.01 eV (0.6%), and more held layers by 0.13 eV (7.0%), where the percentages are of those energies' mean size.", "method": "Plane-wave PAW DFT in our DFT code. rev-vdW-DF2 made the structures and vibrations, from starts that learned potentials proposed, and r²SCAN+rVV10, optB88-vdW and RPBE are single points on those structures. optB88-vdW is close kin to rev-vdW-DF2, so their agreement shows little, and RPBE has no dispersion, so it binds large fragments too weakly. A star marks what is adsorbed. Each fragment is alone in its cell on a clean face, where a film that grows is crowded and rough. Energies are electronic, with no zero-point energy unless they say so. The slab is Ru100, with its lowest 50 atoms held, in a cell of 1.69 nm² by 25 Å, with a dipole correction. Its k-mesh is 2×2 shifted for structures and 2×2 shifted for energies, which are extrapolated from a Gaussian smearing of 0.2 eV. Each energy had a search for lower electronic states. rev-vdW-DF2's also tested for a magnet, and the other methods have spin only where it found one. Wavenumbers are with the slab held still, so by the reduced mass the stretch of a bond to one of its atoms is too low, by up to about half where that atom is much the lighter. Reactants and products are each at their lowest found, and apart, from runs that aren't among those timed here. Atoms count as bonded within 1.22 times the sum of their covalent radii plus 0.1 Å, and hollows of different stacking aren't told apart.", "search": "The learned potential PET-MAD began 32 scans, and refined the lowest, which it also tried at 24 other places. Another learned potential climbed from 32 copies of the lowest tops. DFT tried 3 of the lowest paths, and a lower one may exist. Moves between sites and conformers are taken to be faster than the step. One calculator jumped between all these structures, which is the likely cause of any warning on its trajectory's energy.", "known_errors": ["Against 15 barriers of small molecules on Ru, Rh, Ir and NiAl, derived from measurements (three are those of functionals that match molecular beams, one of them RPBE), the mean absolute error was 0.41 eV (46% of the mean size) in rev-vdW-DF2, 0.50 (55%) in r²SCAN+rVV10, 0.35 (39%) in optB88-vdW and 0.16 (18%) in RPBE. On average rev-vdW-DF2 put the 7 from the gas 0.56 eV (77%) too low, the 5 splittings on the surface 0.29 eV (31%) too low and the 3 recombinations 0.28 eV (22%) too high. In rev-vdW-DF2, 29 differences between them of over 0.2 eV (0.87 on average) were 58% off, and 86% had the right sign. So rev-vdW-DF2 missed our pass mark (0.2 eV and 25%, with differences under 50% off and 85% right in sign). RPBE met it. Trends between faces are barely tested. No measured case had a halogen, a precursor or a large ligand, or was on Mo or a silicide.", "In all 26 whole reactions that were checked against tabulated enthalpies (of metal halides, carbonyls and RuO₄), all four methods put the way from the gaseous precursor to the film too far uphill, by a mean 1.6 to 1.9 eV a molecule (47% to 57% of the mean size). Their spread doesn't show this error, and how it's shared among the steps is unknown.", "A random 162 steps were searched again on PET-MAD alone, about three times as hard and from another seed. In rev-vdW-DF2 its top was over 0.1 eV lower (about 14% of a typical barrier) in 24, and that much higher in 11. Only 10 of the lower ones were converged saddles that lead to the products, and those were at most 0.5 eV lower.", "As a test of the program alone, VASP made r²SCAN+rVV10 single points on the same structures for 1099 steps of smaller fragments without spin. Its barriers differed from our DFT code's by a mean 0.004 eV (0.6% of their mean size), and by at most 0.03."], "outcome": "The top is a saddle that was converged on DFT's forces, with a negative curvature along its mode. DFT relaxations from its two sides gave the structures before and after it. Those could stop at 0.05 eV/Å, so either may be a shelf and no true minimum.", "top_above_the_reactants_eV": {"rev-vdW-DF2": 1.41, "r²SCAN+rVV10": 1.57, "optB88-vdW": 1.3, "RPBE": 1.06, "range": "0.51 eV, 38% of their mean size (0.27 eV without RPBE)"}, "reaction_energy_eV": {"rev-vdW-DF2": -0.26, "r²SCAN+rVV10": -0.38, "optB88-vdW": -0.23, "RPBE": -0.25, "range": "0.15 eV, 54% of their mean size (0.15 eV without RPBE)", "signs": "agree"}, "rates": {"about": "By transition-state theory, at kT/h over the highest in free energy of the top and the two sides, with no tunnelling, diffusion or count of equivalent paths. Where two fragments meet, a constant is per site, and is to be multiplied by both coverages. The adsorbate's atoms vibrate harmonically on a rigid slab, with imaginary modes and those under 50 cm⁻¹ raised to that, which understates the entropy of what is loosely bound.", "°C": [200, 300, 400], "forward": {"rev-vdW-DF2_zero_point_change_to_the_top_eV": 0.02, "rev-vdW-DF2_prefactor_over_the_top_at_300_°C_per_s": "6.4e+12", "log10_rate_constant_per_s": {"rev-vdW-DF2": [-2.5, 0.2, 2.1], "r²SCAN+rVV10": [-4.1, -1.2, 0.9], "optB88-vdW": [-1.3, 1.2, 2.9], "RPBE": [1.2, 3.3, 4.7], "range": [5.3, 4.5, 3.8], "range_without_RPBE": [2.8, 2.4, 2.0]}}, "backward": {"rev-vdW-DF2_zero_point_change_to_the_top_eV": 0.04, "rev-vdW-DF2_prefactor_over_the_top_at_300_°C_per_s": "8.7e+12", "log10_rate_constant_per_s": {"rev-vdW-DF2": [-5.3, -2.1, 0.1], "r²SCAN+rVV10": [-8.3, -4.6, -1.9], "optB88-vdW": [-3.8, -0.9, 1.2], "RPBE": [-1.5, 1.0, 2.8], "range": [6.8, 5.6, 4.7], "range_without_RPBE": [4.5, 3.7, 3.1]}}}, "in_rev-vdW-DF2": {"apart": {"Ru(cyclo[CCHCHCHCHCH])(chd)*": "Ru to 5 Ru; C to 1 Ru (×7); C to 2 Ru", "Ru(chd)*": "Ru to 5 Ru; C to 1 Ru; C to 2 Ru", "cyclo[CCHCHCHCHCH]*": "C to 3 Ru; C to 1 Ru (×4); C to 2 Ru"}, "along_the_path": {"before": {"eV_against_the_top_on_the_structures_mesh": -1.42, "parting_Ru1–C16_Å": 2.13, "bonded": "Ru to 5 Ru; C to 1 Ru (×7); C to 2 Ru"}, "top": {"eV_against_the_top_on_the_structures_mesh": 0.0, "parting_Ru1–C16_Å": 3.15, "bonded": "Ru to 4 Ru; C to 1 Ru (×6); C to 3 Ru"}, "after": {"eV_against_the_top_on_the_structures_mesh": -0.52, "parting_Ru1–C16_Å": 4.4, "bonded": "Ru to 5 Ru; C to 3 Ru; C to 1 Ru (×5)"}}, "at_the_top": {"bonds_to_the_slab_Å": {"Ru1–Ru(s)": [2.46, 2.58, 2.72, 2.95], "C6–Ru(s)": [2.39], "C16–Ru(s)": [2.06, 2.44, 2.45], "C17–Ru(s)": [2.15], "C19–Ru(s)": [2.44], "C21–Ru(s)": [2.2], "C23–Ru(s)": [2.37], "C25–Ru(s)": [2.11]}, "own_bonds_Å": {"Ru1–C2": 2.21, "Ru1–C4": 2.17, "C2–C4": 1.42, "Ru1–C6": 2.25, "C4–C6": 1.45, "C6–C8": 1.52, "C8–C11": 1.54, "Ru1–C14": 2.18, "C2–C14": 1.43, "C11–C14": 1.51, "C16–C17": 1.46, "C17–C19": 1.43, "C19–C21": 1.44, "C21–C23": 1.45, "C16–C25": 1.46, "C23–C25": 1.44}, "bader_charge_e": -0.53, "bader_charges_e": {"Ru1": 0.33, "C2": -0.1, "C4": -0.11, "C6": -0.19, "C8": 0.05, "C11": 0.05, "C14": -0.1, "C16": -0.24, "C17": -0.12, "C19": -0.09, "C21": -0.12, "C23": -0.1, "C25": -0.13}, "work_function_eV": {"clean": 4.87, "with_it": 4.1}, "d_band_centre_of_the_bonded_atoms_when_clean_eV": -1.46, "largest_move_of_a_slab_atom_Å": 0.21, "wavenumbers_cm-1": "47i 61 73 78 99 130 140 157 159 181 249 258 263 323 364 387 397 458 508 516 518 553 569 578 633 725 734 758 772 779 794 829 840 850 864 874 904 908 928 948 961 969 983 993 1048 1066 1086 1098 1105 1136 1164 1195 1237 1265 1275 1298 1315 1333 1342 1376 1391 1404 1405 1411 1430 2660 2719 2895 2908 2950 3008 3012 3029 3038 3042 3065 3076 3091", "structure_Å": "Ru1 0.00 0.00 0.89; C2 -0.26 -0.38 3.04; H3 -0.57 -1.36 3.41; C4 1.10 -0.09 2.75; H5 1.90 -0.83 2.91; C6 1.37 1.22 2.18; H7 2.46 1.41 2.00; C8 0.60 2.41 2.73; H9 1.02 2.69 3.72; H10 0.77 3.31 2.09; C11 -0.90 2.10 2.84; H12 -1.47 2.68 2.10; H13 -1.28 2.39 3.83; C14 -1.18 0.63 2.61; H15 -2.24 0.36 2.59; C16 -0.76 -3.04 1.10; C17 0.53 -3.70 1.27; H18 1.46 -3.12 1.27; C19 0.56 -5.09 1.60; H20 1.53 -5.58 1.76; C21 -0.64 -5.80 1.98; H22 -0.53 -6.71 2.57; C23 -1.86 -5.02 2.13; H24 -2.69 -5.46 2.69; C25 -1.87 -3.61 1.87; H26 -2.60 -2.95 2.36; Ru(s) 0.07 0.17 -1.57; Ru(s) -2.46 0.31 -0.71; Ru(s) -1.19 -1.95 -0.59; Ru(s) 2.01 1.26 -0.12; Ru(s) 0.12 -4.43 -0.71; Ru(s) -2.55 -4.28 -0.01; Ru(s) -1.19 -6.65 0.03"}}, "notes": ["Whatever has over nine atoms other than H is in a wider cell than the rest. Each energy is taken against its own cell's clean slab."], "doubts": ["Some of these results are doubtful; see the notes after them."], "notes_on_the_results": {"doubts": ["Ru(cyclo[CCHCHCHCHCH])(chd)* has a ring that lies on the slab, and holds its Ru by only one carbon, so it's well on the way to splitting."]}, "run_times": ["a search for a fragment's poses with the learned potential PET-MAD (126 atoms): 1,319 s on 16 vCPUs (AMD EPYC).", "a search for a step's saddles with the learned potential PET-MAD (126 atoms): 2,211 s on 16 vCPUs (AMD EPYC).", "rev-vdW-DF2 search for a saddle and its ends in our DFT code, with the learned potential PET-MAD choosing the steps, 3 runs (126 atoms): 1,988 to 3,509 s each on 16 vCPUs (AMD EPYC, Intel Xeon).", "rev-vdW-DF2 relaxation of a slab in our DFT code (100 atoms): 60 s on 16 vCPUs (AMD EPYC).", "rev-vdW-DF2 single point on a slab in our DFT code, with a search for lower electronic states, 3 runs (100 to 126 atoms): 44 to 815 s each on 16 vCPUs (AMD EPYC, Intel Xeon).", "r²SCAN+rVV10 single point on a slab in our DFT code, with a search for lower electronic states, 2 runs (100 to 126 atoms): 226 to 386 s each on 16 vCPUs (AMD EPYC).", "optB88-vdW single point on a slab in our DFT code, with a search for lower electronic states, 2 runs (100 to 126 atoms): 54 to 181 s each on 16 vCPUs (AMD EPYC, Intel Xeon).", "RPBE single point on a slab in our DFT code, with a search for lower electronic states, 2 runs (100 to 126 atoms): 59 to 75 s each on 16 vCPUs (AMD EPYC, Intel Xeon).", "searches for saddles and their ends with a learned potential, and not DFT (126 atoms): 49 s on one shared H100.", "rev-vdW-DF2 relaxation of a held top in our DFT code, with the learned potential PET-MAD choosing the steps (126 atoms): 150 s on 16 vCPUs (AMD EPYC).", "rev-vdW-DF2 force constants of an adsorbate by finite differences in our DFT code, 5 runs (126 atoms): 1,094 to 3,535 s each on 16 vCPUs (AMD EPYC, Intel Xeon)."]}